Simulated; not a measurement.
{"material": "amorphous SiO₂/largely crystalline HfO₂ with an oxide layer of 75% Ca and 25% Sc", "family": "dipole layers between amorphous silica and largely crystalline hafnia", "design": {"dopant": "Ca", "codopant": "Sc", "share": 25}, "added_cations_1e14_per_cm2": {"Ca": 5.44, "Sc": 1.81}, "method": "Learned potentials made this structure. NEP89 quenched the two films, and PET-MAD relaxed them, and then, with every mass set to 25 u, melted the middle of the stack at 5000 K, held it at 3200 K for 4.5 ps, cooled it to 1400 K in 9 ps and then to 100 K, and relaxed it. r²SCAN at 500 eV (PAW, Γ point, dipole correction) then relaxed it for up to 12 steps, towards 0.12 eV/Å. Atoms tagged 0 stayed where the potentials put them, and those tagged 2 moved as one body. The undoped stacks' and crystalline oxides' values were calculated beforehand in the DFT code, with the same PAW files. A threshold shift is the vacuum step of a blank, which is the same stack with a layer of HfO₂, less this stack's.", "check_against_measurements": "This method missed its check: for six elements, differences between mean shifts were 0.32 V off, where 0.25 was allowed and predicting no change gives 0.44. That supports a large change's direction, and not its size. The other quantities are unchecked. No measured shift was compared for Ca. Measured with Sc alone, in other stacks: −0.05 V for a whole film of its oxide, with fixed charge taken out (Adachi et al., ECS Transactions 11(4), 157, 2007).", "limits": "There is no silicon channel, gate metal or fixed charge, and the layer was put at the interface by hand. The potentials have no explicit long-range electrostatics. PET-MAD's energies favour large dipoles more than r²SCAN's do, so it probably exaggerates differences between layers. The slab's free faces can set its gap. The melt's height is fixed by an assumed volume for each oxide, which the added thickness mostly repeats.", "note": "This is one small glass. Its step scatters from glass to glass by 0.6 to 1.2 V, depending on the layer, so only the mean of many is a prediction. A state's shares are as the DFT code divides it among the atoms, and another division would give other shares.", "zero_of_the_shifts": "The blank only adds HfO₂ to HfO₂, which should shift nothing, yet its vacuum step lies 0.26 ± 0.05 V from that of the stack with no layer, for an unknown cause. So the zero of these shifts is unsure by about that much, and those from the blank were mostly more negative than the measured ones.", "threshold_shift_of_all_cells_V": {"mean": -0.64, "standard_error": 0.078, "cells": 128, "mean_from_the_stack_with_no_layer": -0.376}, "r2SCAN": {"vacuum_step_hafnia_less_silica_eV": -0.031, "slab_gap_eV": 4.23, "highest_filled_state_shares": {"Si": 0.0, "O": 0.95, "Hf": 0.04, "Ca": 0.01, "Sc": 0.0}, "lowest_empty_state_shares": {"Si": 0.22, "O": 0.69, "Hf": 0.02, "Ca": 0.07, "Sc": 0.0}, "threshold_shift_V": -1.342, "largest_force_left_eV_per_angstrom": 0.051, "dopants": {"Ca": {"effective_coordination_number": 5.34, "oxygen_bond_angstrom": 2.394, "share_of_its_oxygens_on_Si": 0.59, "share_of_its_oxygens_on_Hf": 0.55}, "Sc": {"effective_coordination_number": 5.24, "oxygen_bond_angstrom": 2.09, "share_of_its_oxygens_on_Si": 0.45, "share_of_its_oxygens_on_Hf": 0.73}}, "Si_O_Si_bridges": 39, "oxygens_on_one_Si": 17, "O_O_bonds": 0}, "structure_from_the_learned_potentials": {"cell_angstrom": [10.5, 10.5, 29.0], "elements": "Si Si Si O Si O Si O O O O Si Si Si Si O O Si O Si Si O O Si O Si O O Si O O Si O Si O Si Si O Si Si Si O O O O O O O O Si O O O O Si O O O O O O O O O O O O O O O O O O Hf Hf O O O O O O O O O Hf O O O O O O O O Hf O O O Hf O Hf O O Hf O Hf Hf Hf O O O Hf O O Hf Hf O O Hf O O Hf Hf O O O Hf Hf O O Hf Hf O Hf O O O O Hf Hf O O Hf O O O O Ca Ca O O Ca Sc Ca Sc O O O Ca O Ca O", "tags": "10111100011101110101110110100110100001000111000001010100100100000101011121111211211122212221211122121122112222222211222211212111121121211212122111111111111111111", "positions_angstrom": [[3.1, 7.518, 11.608], [4.583, 10.281, 6.417], [8.176, 8.682, 11.87], [0.773, 0.696, 11.339], [5.3, 4.648, 15.782], [8.418, 4.076, 10.35], [7.96, 3.932, 8.802], [3.571, 0.845, 5.659], [2.392, 4.998, 7.921], [0.542, 8.448, 13.5], [5.968, 6.875, 9.945], [10.189, 9.734, 13.926], [2.43, 1.911, 6.176], [10.434, 6.162, 16.123], [5.144, 2.571, 10.973], [2.881, 0.422, 9.9], [4.439, 0.126, 8.02], [1.837, 7.76, 14.235], [9.932, 1.533, 7.675], [7.964, 3.258, 11.695], [9.676, 0.867, 11.467], [4.618, 7.946, 11.938], [4.771, 2.489, 9.198], [1.656, 10.087, 10.54], [6.767, 2.335, 11.086], [3.667, 1.329, 8.821], [3.02, 6.688, 10.162], [2.744, 3.464, 5.748], [8.448, 7.494, 6.974], [5.528, 4.246, 17.382], [2.35, 8.977, 11.462], [3.612, 7.319, 6.704], [2.473, 6.869, 12.985], [7.721, 10.218, 6.235], [0.664, 5.128, 6.055], [2.115, 6.365, 8.752], [6.062, 6.389, 8.442], [4.533, 1.344, 11.851], [2.249, 4.91, 6.296], [8.604, 1.15, 8.529], [9.87, 1.815, 6.071], [0.394, 4.635, 15.97], [9.263, 10.032, 12.455], [9.224, 7.98, 10.831], [9.361, 3.34, 5.734], [0.924, 1.578, 5.606], [7.606, 2.42, 8.344], [9.434, 7.773, 8.252], [8.337, 8.736, 5.933], [10.259, 7.884, 9.589], [4.711, 6.505, 7.582], [4.752, 3.961, 11.672], [7.852, 10.403, 7.848], [3.705, 4.801, 15.537], [9.651, 4.77, 6.478], [9.295, 4.494, 8.05], [0.66, 6.533, 9.471], [6.132, 10.405, 5.89], [3.072, 6.178, 5.648], [7.711, 7.634, 12.984], [4.128, 8.732, 6.118], [7.008, 7.414, 7.668], [8.808, 6.131, 6.143], [6.715, 4.896, 8.432], [2.352, 7.602, 7.714], [9.176, 2.216, 12.159], [8.712, 0.802, 5.492], [0.671, 9.249, 9.557], [2.51, 1.845, 7.803], [8.997, 0.726, 10.022], [6.967, 9.569, 11.354], [7.632, 4.245, 12.88], [8.6, 1.605, 23.435], [2.184, 4.17, 16.786], [6.779, 0.182, 19.481], [10.275, 6.759, 17.702], [3.025, 3.256, 18.391], [8.57, 3.356, 21.48], [5.744, 3.225, 15.108], [4.955, 7.618, 17.367], [0.916, 8.591, 23.508], [7.299, 6.061, 18.994], [5.061, 5.185, 19.849], [8.24, 4.014, 17.67], [4.725, 5.094, 21.964], [8.604, 8.598, 23.444], [8.567, 10.345, 21.488], [1.857, 8.844, 19.238], [5.844, 3.347, 21.668], [3.354, 1.598, 23.447], [8.573, 6.856, 21.479], [4.923, 1.112, 19.734], [0.6, 6.85, 21.679], [1.469, 3.076, 19.599], [0.505, 3.059, 17.893], [0.506, 5.036, 19.945], [3.356, 8.589, 23.435], [7.314, 6.847, 23.061], [2.35, 5.88, 17.998], [9.98, 5.102, 21.966], [6.261, 5.829, 15.198], [4.526, 8.673, 19.929], [7.309, 3.351, 23.061], [3.321, 6.827, 21.487], [8.519, 7.589, 18.724], [0.296, 10.311, 19.073], [9.98, 8.597, 21.978], [3.315, 10.35, 21.49], [3.316, 3.338, 21.481], [3.354, 5.085, 23.441], [9.981, 1.599, 21.973], [0.914, 1.6, 23.503], [0.911, 5.099, 23.499], [7.312, 10.349, 23.069], [1.229, 6.778, 19.22], [8.674, 0.031, 18.356], [0.592, 3.349, 21.682], [2.065, 10.345, 23.078], [6.165, 8.595, 23.492], [0.594, 10.346, 21.695], [3.377, 10.235, 19.339], [5.459, 7.082, 19.147], [6.159, 5.098, 23.49], [7.977, 8.227, 16.972], [8.601, 5.106, 23.431], [6.665, 4.114, 18.973], [2.12, 0.437, 15.723], [9.985, 8.475, 19.804], [7.32, 2.165, 19.202], [2.064, 6.841, 23.071], [7.842, 10.233, 16.401], [0.681, 0.103, 17.191], [4.724, 1.599, 21.97], [8.461, 1.643, 16.183], [6.162, 1.604, 23.494], [10.084, 1.683, 19.84], [6.994, 8.612, 19.538], [4.732, 8.593, 21.968], [9.118, 2.293, 17.988], [5.84, 10.348, 21.684], [6.125, 0.038, 17.532], [2.064, 3.345, 23.069], [5.846, 6.843, 21.67], [1.912, 1.051, 19.622], [2.862, 8.836, 14.906], [4.112, 0.564, 14.906], [4.693, 1.942, 17.038], [8.13, 3.976, 15.149], [6.357, 9.294, 15.109], [9.015, 9.39, 14.934], [6.049, 5.872, 12.052], [7.516, 7.463, 15.044], [5.163, 10.006, 13.138], [4.663, 9.21, 16.229], [0.66, 0.435, 14.289], [1.182, 6.974, 15.471], [3.428, 10.445, 17.344], [5.402, 9.0, 9.989], [9.029, 6.23, 15.36], [3.965, 2.691, 13.791], [2.473, 2.378, 15.76]]}, "structure_after_r2SCAN": {"cell_angstrom": [10.5, 10.5, 29.0], "elements": "Si Si Si O Si O Si O O O O Si Si Si Si O O Si O Si Si O O Si O Si O O Si O O Si O Si O Si Si O Si Si Si O O O O O O O O Si O O O O Si O O O O O O O O O O O O O O O O O O Hf Hf O O O O O O O O O Hf O O O O O O O O Hf O O O Hf O Hf O O Hf O Hf Hf Hf O O O Hf O O Hf Hf O O Hf O O Hf Hf O O O Hf Hf O O Hf Hf O Hf O O O O Hf Hf O O Hf O O O O Ca Ca O O Ca Sc Ca Sc O O O Ca O Ca O", "tags": "10111100011101110101110110100110100001000111000001010100100100000101011121111211211122212221211122121122112222222211222211212111121121211212122111111111111111111", "positions_angstrom": [[3.066, 7.492, 11.59], [4.583, 10.281, 6.417], [8.042, 8.651, 11.698], [0.734, 0.664, 11.332], [5.079, 4.577, 15.474], [8.454, 4.044, 10.329], [7.96, 3.932, 8.802], [3.571, 0.845, 5.659], [2.392, 4.998, 7.921], [0.378, 8.374, 13.275], [5.941, 6.852, 9.943], [10.01, 9.626, 13.769], [2.43, 1.911, 6.176], [10.187, 6.057, 15.887], [5.124, 2.584, 10.922], [2.828, 0.414, 9.851], [4.439, 0.126, 8.02], [1.633, 7.687, 14.075], [9.932, 1.533, 7.675], [7.948, 3.251, 11.661], [9.637, 0.851, 11.462], [4.574, 7.88, 11.96], [4.771, 2.489, 9.198], [1.633, 10.077, 10.528], [6.741, 2.343, 11.058], [3.667, 1.329, 8.821], [3.035, 6.704, 10.121], [2.744, 3.464, 5.748], [8.448, 7.494, 6.974], [5.337, 4.217, 17.072], [2.394, 8.99, 11.428], [3.612, 7.319, 6.704], [2.332, 6.798, 12.868], [7.721, 10.218, 6.235], [0.664, 5.128, 6.055], [2.115, 6.365, 8.752], [6.062, 6.389, 8.442], [4.471, 1.34, 11.724], [2.249, 4.91, 6.296], [8.604, 1.15, 8.529], [9.87, 1.815, 6.071], [0.144, 4.534, 15.692], [9.104, 9.994, 12.332], [9.172, 7.928, 10.777], [9.361, 3.34, 5.734], [0.924, 1.578, 5.606], [7.606, 2.42, 8.344], [9.434, 7.773, 8.252], [8.337, 8.736, 5.933], [10.251, 7.856, 9.588], [4.711, 6.505, 7.582], [4.683, 3.963, 11.598], [7.852, 10.403, 7.848], [3.476, 4.687, 15.245], [9.651, 4.77, 6.478], [9.295, 4.494, 8.05], [0.662, 6.512, 9.472], [6.132, 10.405, 5.89], [3.072, 6.178, 5.648], [7.546, 7.62, 12.802], [4.128, 8.732, 6.118], [7.008, 7.414, 7.668], [8.808, 6.131, 6.143], [6.715, 4.896, 8.432], [2.352, 7.602, 7.714], [9.139, 2.199, 12.156], [8.712, 0.802, 5.492], [0.661, 9.215, 9.56], [2.51, 1.845, 7.803], [8.995, 0.73, 10.007], [6.872, 9.549, 11.12], [7.586, 4.263, 12.802], [8.306, 1.476, 23.117], [1.948, 4.063, 16.51], [6.511, 0.06, 19.21], [10.022, 6.634, 17.455], [2.797, 3.132, 18.092], [8.276, 3.227, 21.163], [5.551, 3.15, 14.835], [4.774, 7.498, 17.033], [0.622, 8.462, 23.191], [7.032, 5.941, 18.704], [4.792, 5.061, 19.539], [8.033, 3.924, 17.447], [4.431, 4.964, 21.647], [8.31, 8.468, 23.127], [8.274, 10.216, 21.171], [1.578, 8.726, 18.925], [5.551, 3.218, 21.351], [3.061, 1.469, 23.129], [8.279, 6.726, 21.162], [4.647, 0.98, 19.429], [0.306, 6.721, 21.362], [1.233, 2.963, 19.31], [0.275, 2.958, 17.6], [0.239, 4.91, 19.647], [3.062, 8.46, 23.117], [7.02, 6.718, 22.744], [2.113, 5.764, 17.743], [9.686, 4.972, 21.648], [5.978, 5.774, 14.819], [4.241, 8.536, 19.608], [7.015, 3.222, 22.743], [3.027, 6.698, 21.169], [8.257, 7.453, 18.47], [0.028, 10.19, 18.787], [9.686, 8.467, 21.66], [3.021, 10.221, 21.172], [3.022, 3.209, 21.164], [3.06, 4.955, 23.123], [9.687, 1.47, 21.656], [0.62, 1.47, 23.186], [0.617, 4.97, 23.181], [7.018, 10.22, 22.751], [0.989, 6.66, 18.958], [8.431, -0.067, 18.09], [0.299, 3.22, 21.365], [1.771, 10.216, 22.761], [5.871, 8.465, 23.175], [0.3, 10.217, 21.377], [3.09, 10.109, 19.052], [5.19, 6.958, 18.83], [5.866, 4.969, 23.173], [7.731, 8.122, 16.734], [8.307, 4.976, 23.114], [6.409, 4.008, 18.704], [1.921, 0.355, 15.485], [9.716, 8.359, 19.519], [7.03, 2.042, 18.871], [1.77, 6.712, 22.754], [7.63, 10.137, 16.161], [0.454, -0.004, 16.92], [4.43, 1.469, 21.653], [8.228, 1.554, 15.916], [5.868, 1.475, 23.176], [9.816, 1.574, 19.542], [6.72, 8.493, 19.238], [4.438, 8.464, 21.651], [8.878, 2.19, 17.728], [5.546, 10.219, 21.367], [5.887, -0.087, 17.253], [1.77, 3.216, 22.752], [5.552, 6.714, 21.352], [1.641, 0.939, 19.334], [2.613, 8.784, 14.755], [3.934, 0.49, 14.682], [4.488, 1.857, 16.802], [7.973, 3.874, 15.004], [6.182, 9.239, 14.855], [8.863, 9.244, 14.777], [5.957, 5.837, 12.104], [7.283, 7.384, 14.841], [5.087, 10.027, 12.978], [4.477, 9.152, 15.989], [0.444, 0.364, 14.078], [0.942, 6.881, 15.264], [3.206, 10.362, 17.076], [5.224, 8.914, 9.932], [8.783, 6.138, 15.131], [3.737, 2.639, 13.597], [2.247, 2.294, 15.473]]}, "run_times": ["melt and quench of 2 cells with the learned potential PET-MAD, 64 runs (161 atoms): 2,062 to 7,058 s each on 4 vCPUs (AMD EPYC, Intel Xeon).", "r²SCAN relaxation, 128 runs (161 atoms): 92 to 856 s each on 16 vCPUs (AMD EPYC, Intel Xeon).", "HSE06 single point, 4 runs (161 atoms): 427 to 442 s each on 16 vCPUs (AMD EPYC)."]}